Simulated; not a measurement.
{"formula": "MgNi2O3", "space_group": "P-3m1", "property": "magnetic ordering temperature, exchange couplings and magnons", "method": {"name": "r²SCAN linear response, with a classical Monte Carlo", "program": "The DFT code and UppASD 6.0.2"}, "notes": ["The spins are turned slightly, with all the electrons free to relax, and the energy is mapped on E = −Σ J e·e over pairs of unit vectors, so a positive J favours parallel spins.", "The magnons are from linear spin-wave theory without anisotropy.", "The response leaves out the U with which the crystal was relaxed.", "The Curie–Weiss temperature is much rougher than an ordering temperature, and can have the wrong sign where couplings compete.", "A coupling's neighbours are the number of such pairs that an atom of its first site has, on average.", "With the same couplings, quantum spins S would have mean-field and Curie–Weiss temperatures (S + 1)/S times as large as these classical ones.", "An element's sites are numbered as they come in the structure.", "The remaining notes are on the crystal's structure and ground state.", "In our tests on oxides of divalent Mn or Ni, the gap in r²SCAN with a U was mostly too narrow, by up to 1.8 eV.", "r²SCAN+U can choose the wrong magnetic order, or give one to a crystal that really has none."], "caution": "The crystal's structure or ground state is in some doubt; see the notes after the results.", "structure": {"cell": {"a": 2.971, "c": 7.21}, "sites": [["Mg", "1a", 0, 0, 0], ["Ni", "2d", "1/3", "2/3", 0.3329], ["O", "1b", 0, 0, 0.5], ["O", "2d", "1/3", "2/3", 0.8353]], "relaxed_in": "r²SCAN+U (U = 2.4 eV on Ni)", "starting_structure": "a calculated one from the Open Quantum Materials Database"}, "values": {"neel_temperature_K": 223, "mean_field_temperature_K": 352, "curie_weiss_temperature_K": -243, "model_keeps_the_order": true, "magnon_bandwidth_meV": 102, "fastest_magnon_speed_km_per_s": 31, "slowest_magnon_speed_km_per_s": 13, "mean_spins_with_what_they_induce_μB": {"Ni": 1.92}, "chief_couplings": [{"pair": "Ni–Ni", "distance_Å": 2.97, "neighbours": 9, "spins": "33% opposed", "J_meV": 2.8}, {"pair": "Ni–Ni", "distance_Å": 4.19, "neighbours": 3, "spins": "opposed", "J_meV": -27.4}, {"pair": "Ni–Ni", "distance_Å": 5.9, "neighbours": 3, "spins": "opposed", "J_meV": -0.6}, {"pair": "Ni–Ni", "distance_Å": 5.94, "neighbours": 6, "spins": "parallel", "J_meV": -0.6}]}, "ground_state": {"method": "r²SCAN+U", "program": "dft", "energy_above_hull_meV_per_atom": 11, "magnetic_order": "antiferromagnetic"}, "notes_on_the_results": {"notes": ["In this calculation it is an insulator. The moment on O2 (0.14 μB) counts as induced, and not as a spin. Induced moments are by Hirshfeld's partitioning.", "All of one atom's couplings add up to: Ni +90.9 meV. In such a sum each counts as positive where it favours this order. The model fades them out between 7 and 14 Å, and each sum is of the faded ones, though the chief couplings are given whole. In the model, parallel spins lie 77 meV per spin above this order, with the structure held.", "In the model this order is stable against every small turn, so no spiral, canting or other order lies lower.", "The response is on a k-mesh of 400 points, with a smearing of 0.05 eV.", "For Cr, Mn, Fe and Ni, r²SCAN's couplings are usually too strong (judging by Alaei et al., arXiv:2504.15764). Classical spins order too low, which partly hides that in the temperature.", "The remaining notes are on the crystal's structure and ground state.", "Another structure of this formula, one from OQMD in space group Immm, lies 8 meV per atom below the crystal."]}, "run_times": {"this_property": ["r²SCAN single point (6 atoms, 243 k-points, spin-polarised, light settings): 10 s on 4 vCPUs (AMD EPYC).", "r²SCAN single point with exchange couplings (6 atoms, 400 k-points, spin-polarised): 2.1 min on 4 vCPUs (Intel Xeon).", "UppASD, classical Heisenberg Monte Carlo temperature scan with the model's ground state and spin waves (2 spins and 416 couplings per cell, supercells of some thousands of spins): 4.4 min on 2 vCPUs (AMD EPYC).", "Together these used 18 vCPU-minutes."]}}